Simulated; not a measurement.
{"formula": "BaAg5In", "space_group": "I-4m2", "property": "orbital make-up of the electronic states", "method": {"name": "r²SCAN, with Löwdin's projections of the states", "program": "our DFT code", "known_error": "In our tests on 61 crystals, our DFT code and VASP agreed within 0.05 eV on a centre and 1 point on a share nine times in ten, but another choice of orbitals often changes a share by 10 to 60% of itself, and typically moves a centre by 0.1 eV, or by 0.3 for an early metal's d and 0.7 for a metal's p."}, "notes": ["Our DFT code projects the states on free atoms' orbitals, made orthogonal by Löwdin's method, and our own script averages over energy, so counts and shares are approximate.", "A shell's centre is the mean energy of the middle 80% of its filled states, over all its element's atoms, and its marks are the means around their 10% and 90% points. Its count includes its share of the bonds, so a formally empty shell has one too.", "Energies are from the Fermi level, and states are counted down to −12 eV, or −17 for Ba 5p, In 5s and In 5p. A shell may have gaps between its marks, so its centre is a mean and needn't be a level. Weight in a distant band can pull a mark far out, and the centre too.", "Densities of states are of both spins, and are converged to about 5%, except beside narrow peaks and in dips. Those at the Fermi level are averaged over about 0.1 eV, so beside a steep edge they take in its tail.", "The rest of the states lies in shells that aren't named, such as most elements' outer s, or in no orbital, as between the atoms. Most metals' empty p shells aren't projected on, so their neighbours' counts and shares take in part of that weight.", "The empty d shell of Ba is projected on for the shares, and not for the counts.", "The d shell of Ba is wide enough to take in part of the neighbours' states, so its weight at the Fermi level can be too high.", "These states are calculated without spin–orbit coupling, which would split Ba 5p and In 5p."], "values": {"filled_shells": {"Ba 5p": {"electrons_per_atom": 6.0, "centre_eV": -13.77, "lower_mark_eV": -13.8, "upper_mark_eV": -13.1}, "Ag 4d": {"electrons_per_atom": 9.9, "centre_eV": -4.91, "lower_mark_eV": -5.8, "upper_mark_eV": -3.9}, "In 5s": {"electrons_per_atom": 1.5, "centre_eV": -5.8, "lower_mark_eV": -7.7, "upper_mark_eV": -1.3}, "In 5p": {"electrons_per_atom": 2.7, "centre_eV": -2.78, "lower_mark_eV": -5.7, "upper_mark_eV": -0.6}}, "states_at_the_fermi_level_per_eV_per_atom": 0.31, "mean_states_per_eV_per_atom_in_ranges_from_the_fermi_level": {"−1.5 to 0 eV": 0.31, "−0.3 to 0 eV": 0.39, "0 to 0.3 eV": 0.29, "0 to 1.5 eV": 0.36}, "shares_at_the_fermi_level_percent": {"Ba 5d": 30, "In 5p": 19, "Ag 4d": 8, "In 5s": 4, "the rest": 39}, "states_at_the_fermi_level_per_eV_per_atom_of_its_element": {"Ba 5d": 0.67, "Ag 4d": 0.034, "In 5s": 0.088, "In 5p": 0.42}}, "structure": {"cell": {"a": 7.36, "c": 5.665}, "sites": [["Ba", "2a", 0, 0, 0], ["Ag", "2c", 0, 0.5, 0.25], ["Ag", "8g", 0.3094, 0.3094, 0], ["In", "2d", 0, 0.5, 0.75]], "relaxed_in": "r²SCAN", "starting_structure": "a calculated one, made by putting other elements into a structure from the Materials Project or the Crystallography Open Database and relaxing it with the learned potential PET-OMat"}, "ground_state": {"method": "r²SCAN", "program": "our DFT code", "energy_above_hull_meV_per_atom": 27, "magnetic_order": "none"}, "notes_on_the_results": {"notes": ["Within 1.5 eV of the Fermi level the density of states, per eV and atom and averaged over about 0.1 eV, is highest (0.50) at −0.30 eV. Within 1.5 eV of the Fermi level it is lowest (0.21) at −0.85 eV.", "The remaining notes are on the crystal's structure and ground state.", "Another structure of this formula, one from Alexandria in space group Pnma, lies 27 meV per atom below the crystal."]}, "run_times": {"this_property": ["Our DFT code, r²SCAN single point with density of states, 2 runs (7 atoms, 8×8×8 k-mesh, 15×15×15 k-mesh for the density of states): 29 to 36 s each on 16 vCPUs (AMD EPYC).", "Of these, the runs added for the analysis of the shells (methods run: r²SCAN) used 7.7 vCPU-minutes.", "Of these, the runs added for the analysis of the Fermi level (methods run: r²SCAN) used 9.6 vCPU-minutes.", "A calculation may also rest on runs that weren't added for it."]}}